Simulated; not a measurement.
{"formula": "Mg0.233Tb0.767S", "space_group": "Fm-3m", "property": "random alloy", "of": {"alloy": "Mg1-xTbxS", "x": 0.767}, "method": {"name": "r²SCAN on a special quasirandom cell of 60 atoms, at 0 K and without the entropy of mixing", "program": "Our DFT code, and icet 4.0 for the arrangement", "known_error": "We have no test on such alloys, and in our tests on eight alloys of two metals, the mixing energy missed the measured or fitted one by 17 meV per atom on average, and by 48 in Cu–Au."}, "notes": ["Mg and Tb differ by an odd number of valence electrons. The cell has no spin and no defect to compensate that, where a real alloy may trap or compensate its carriers.", "Holding 4f in the core leaves false steps in volume: in our tests on insulators it was about 2% too large with Pr or Nd and 1 to 2% too small with Dy to Tm, against about 0.5% too large with La, Y or Lu. So the end members' difference in size, and the mixing energy that comes from it, can be far off where that difference is small.", "The distances are means over each shared site's 6 nearest atoms.", "Tb is calculated as trivalent, with its 4f electrons held in the core, so their moment and levels are left out. Its PAW file is pslibrary's, regenerated with an added f projector that was set by agreement with VASP.", "Holding 4f in the core leaves false steps in formation energy from one lanthanide to the next. Gd's and Lu's, with 4f in the valence, are 0.15 and 0.2 too weak on that scale. The steps are smaller in alloys. A frozen 4f shell overstates the lanthanides' contraction."], "structure": {"cell": {"a": 5.483}, "sites": [[{"Mg": 0.233, "Tb": 0.767}, "4a", 0, 0, 0], ["S", "4b", 0.5, 0.5, 0.5]], "relaxed_in": "r²SCAN", "starting_structure": "one between the relaxed MgS and TbS, both begun in the structure of MgS, which is a measured one from the Crystallography Open Database"}, "values": {"mixing_energy_meV_per_atom": 49.8, "interaction_parameter_eV_per_shared_site": 0.557, "formation_energy_eV_per_atom": -2.103, "density_g_per_cm3": 6.43, "volume_Å3_per_atom": 20.6, "volume_above_vegards_law_percent": 1.2, "mean_nearest_neighbour_distances_Å": {"Mg–S": 2.66, "Tb–S": 2.77}}, "ground_state": {"method": "r²SCAN", "program": "our DFT code", "energy_above_hull_meV_per_atom": 50}, "notes_on_the_results": {"notes": ["The cell has no gap in r²SCAN, so HSE06 wasn't run.", "The mixing energy takes the end members on the cell's own k-points, and would be 49.2 meV per atom with them on their usual meshes. In our tests on small cells of metals, the k-points left errors of up to 4 meV per atom in the mixing energy.", "Neither end member was found to have moments outside the 4f shells of Tb, which are held in the core, and the cell was calculated without spin.", "The structure is the supercell's average, in MgS's symmetry, and the atoms lie up to 0.19 Å from its sites. A learned potential took the relaxation's first steps, and DFT finished it.", "The formation energy is relative to hcp Mg, hcp Tb (taken without spin, though weak 5d moments would lower that metal by about 20 meV per atom in r²SCAN with 4f frozen) and orthorhombic S₈."]}, "run_times": {"this_property": ["Our DFT code, r²SCAN single point, 2 runs (2 atoms): 4 s (6×6×6 k-mesh, spin-polarised) and 5 s (1,024 k-points) on 4 vCPUs (Intel Xeon).", "Our DFT code, r²SCAN relaxation (2 atoms, 6×6×6 k-mesh, 4 steps): 3 s on 4 vCPUs (Intel Xeon).", "Our DFT code, r²SCAN single point with band energies, 3 runs (2 atoms, 6×6×6 k-mesh): from 3 s (bands at 18 k-points) to 4 s (bands at 68 k-points) on 4 vCPUs (Intel Xeon), summing to 10 s.", "The learned potential PET-OMat, first guess at the structure, which DFT may not use (2 atoms): 7 s on 4 vCPUs (AMD EPYC).", "Our DFT code, r²SCAN single point, 7 runs (2 atoms): from 5 s (6×6×6 k-mesh, spin-polarised) to 14 s (2,880 k-points) on 4 vCPUs (AMD EPYC), summing to 54 s.", "Our DFT code, r²SCAN single point (60 atoms, 96 k-points): 2.7 min on 16 vCPUs (AMD EPYC).", "Our DFT code, r²SCAN relaxation, 5 runs (2 atoms): from 6 s (9×9×9 k-mesh, 2 steps) to 9 s (17×17×17 k-mesh, 4 steps) on 4 vCPUs (AMD EPYC), summing to 40 s.", "Our DFT code, r²SCAN relaxation (60 atoms, 36 k-points, 4 steps): 2.4 min on 16 vCPUs (AMD EPYC).", "Our DFT code, r²SCAN single point with band energies (2 atoms, 1,024 k-points, bands at 177 k-points): 4 s on 4 vCPUs (AMD EPYC).", "The learned potential PET-OMat, relaxations of the shaken end members, with the choice of their supercell (60 atoms): 22 s on 4 vCPUs (AMD EPYC).", "icet and the learned potential PET-OMat, search for a special quasirandom structure, and its relaxation to start DFT from (60 atoms): 29 s on 4 vCPUs (AMD EPYC).", "Together these used 95 vCPU-minutes.", "Its runs, timed or not, include those on its pure end members."]}}